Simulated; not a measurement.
{"formula": "Na3O(OH)", "space_group": "Ima2", "property": "spin–orbit splittings at the band edges", "method": {"name": "r²SCAN with spin–orbit coupling", "program": "dft", "known_error": "In our tests on 11 semiconductors with no atom heavier than tellurium, r²SCAN's split-off energies were typically 5% under the measured ones (in Carrier and Wei, arXiv:cond-mat/0403409), while its gaps are usually too narrow, and its spin splittings have had only one test against measurement (Sakano et al., arXiv:1205.3005)."}, "notes": ["The bands, and so the gap, were made self-consistent with spin–orbit coupling, with no atom moved.", "Coordinates of k are in the reciprocal axes of the conventional cell.", "The remaining notes are on the crystal's structure and ground state.", "The gap in r²SCAN is typically 20 to 30% too narrow, by our tests."], "values": {"r²SCAN_gap_without_the_coupling_eV": 1.86, "r²SCAN_gap_with_the_coupling_eV": 1.86, "valence_top_at": "near k = (0.44, 0.5, 0)", "conduction_bottom_at": "Γ", "valence_spin_splitting_meV": 2, "conduction_spin_splitting_meV": 0, "conduction_spin_splitting_coefficient_α_eV_Å": "under 0.05"}, "structure": {"cell": {"a": 5.825, "b": 5.538, "c": 10.281}, "sites": [["Na", "4a", 0, 0, 0], ["Na", "4a", 0, 0, 0.2632], ["Na", "4a", 0, 0, 0.5617], ["O", "4b", 0.25, 0.2115, 0.1288], ["O", "4b", 0.25, 0.7192, 0.9018], ["H", "4b", 0.25, 0.6637, 0.3318]], "relaxed_in": "r²SCAN", "starting_structure": "a calculated one from the Alexandria database"}, "ground_state": {"method": "r²SCAN", "program": "dft", "energy_above_hull_meV_per_atom": 60, "magnetic_order": "none"}, "notes_on_the_results": {"notes": ["Without the coupling, neither edge is a threefold level that lies clear of the other bands, so no split-off energy is given.", "Spins at the valence edge: the band's two branches lie 2.4 meV apart. The edge lies 0.060 Å⁻¹ from the zone-boundary point k = (0.5, 0.5, 0), where time reversal makes them meet, and 4.2 meV higher than the band there. That is more than the splitting, so the edge has been moved by something else, and no linear coefficient describes it. Close to that point the band's branches part by 2αk, with α of 0.05 eV Å roughly along [1 0 0] and next to nothing across it, which doesn't count as the edge's.", "Spins at the conduction edge: the band's two branches lie within 1 meV of each other. Near Γ they have no splitting that is linear in k, or one with a coefficient under 0.05 eV Å."]}, "run_times": {"this_property": ["r²SCAN+SOC single point with band energies (12 atoms, 72 k-points, with a search for the band edges over many further k-points): 30 s on 16 vCPUs (Intel Xeon)."]}}